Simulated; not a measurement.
{"formula": "MnC5O5I", "space_group": "Cmcm", "property": "spin–orbit splittings at the band edges", "method": {"name": "r²SCAN with spin–orbit coupling", "program": "dft", "known_error": "In our tests on 11 semiconductors with no atom heavier than tellurium, r²SCAN's split-off energies were typically 5% under the measured ones (in Carrier and Wei, arXiv:cond-mat/0403409), while its gaps are usually too narrow, and its spin splittings have had only one test against measurement (Sakano et al., arXiv:1205.3005)."}, "notes": ["The bands, and so the gap, were made self-consistent with spin–orbit coupling, with no atom moved.", "The crystal has an inversion, which with time reversal keeps every level twofold, so no band's spins are split.", "Coordinates of k are in the reciprocal axes of the conventional cell.", "The remaining notes are on the crystal's structure and ground state.", "In our tests on oxides, the gap in r²SCAN with a U missed measured ones by 0.5 eV on average, and was about as often too wide as too narrow.", "With spin–orbit coupling a gap in r²SCAN+U+rVV10 is usually too narrow, so it needn't be nearer the real one than the gap without."], "caution": "Some of these results are doubtful; see the notes after them.", "values": {"r²SCAN_gap_without_the_coupling_eV": 2.79, "r²SCAN_gap_with_the_coupling_eV": 2.61, "valence_top_at": "Γ", "conduction_bottom_at": "zone-boundary point k = (0, 1, 0)", "valence_spin_splitting_meV": 0, "valence_spin_splitting_coefficient_α_eV_Å": 0, "conduction_spin_splitting_meV": 0, "conduction_spin_splitting_coefficient_α_eV_Å": 0}, "structure": {"cell": {"a": 7.407, "b": 10.693, "c": 10.333}, "sites": [["Mn", "4c", 0, 0.1483, 0.25], ["C", "4c", 0, 0.3184, 0.25], ["C", "16h", 0.181, 0.1362, 0.1252], ["O", "4c", 0, 0.4251, 0.25], ["O", "16h", 0.2053, 0.3746, 0.5523], ["I", "4c", 0, 0.8933, 0.25]], "relaxed_in": "r²SCAN+U+rVV10 (U = 1.7 eV on Mn)", "starting_structure": "a measured one from the Crystallography Open Database"}, "ground_state": {"method": "r²SCAN+U+rVV10", "program": "dft", "energy_above_hull_meV_per_atom": 478, "magnetic_order": "none"}, "notes_on_the_results": {"notes": ["Without the coupling, the valence edge at Γ has three levels within 69 meV. With it, the second pair of levels there lies 49 meV lower than the first, and the third 418 meV lower. The closest fit to one threefold level has a split-off energy of 390 meV. That doesn't count as a value, since without the coupling another level lies only 55 meV beyond them, and may be among those pairs.", "Without the coupling, the conduction edge isn't a threefold level that lies clear of the other bands, so it gets no split-off energy.", "The remaining notes are on the crystal's structure and ground state.", "Its volume ends 6% smaller than in the measured structure from which it began. The calculation leaves out thermal and zero-point expansion."]}, "run_times": {"this_property": ["r²SCAN single point (24 atoms, 32 k-points): 23 s on 4 vCPUs (Intel Xeon).", "r²SCAN single point (24 atoms, 96 k-points): 11 s on 16 vCPUs (Intel Xeon).", "r²SCAN single point with band energies (24 atoms, 32 k-points, bands at 54 k-points): 15 s on 16 vCPUs (Intel Xeon).", "r²SCAN single point with band energies, 2 runs (24 atoms, 32 k-points): 23 s (bands at 10 k-points) and 28 s (bands at 8 k-points) on 4 vCPUs (Intel Xeon).", "r²SCAN+SOC single point with band energies (24 atoms, 32 k-points, with a search for the band edges over many further k-points): 25 s on 16 vCPUs (Intel Xeon).", "Together these used 19 vCPU-minutes."]}}